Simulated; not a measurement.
{"formula": "Ba3PdSn3", "space_group": "C2/m", "property": "Bader charges", "method": {"name": "r²SCAN, with Bader's analysis of the density", "program": "our DFT code", "known_error": "In our tests on over 100 crystals, our DFT code's and VASP's mean charges of an element differed by 0.01 e in the median, and by about 0.3 e at most, in perchlorates, where our DFT code's match a calculation with all the electrons."}, "notes": ["Sites are numbered by element in the order of the structure's list, and are given only where an element's atoms differ by 0.05 e or more.", "A Bader charge is not an oxidation state: in a salt it's usually smaller, and in an alloy it also counts how the atoms share the space.", "Our own script averages the atoms' charges, and gives any maximum of the density on a bond between two like atoms of a non-metal or metalloid to those atoms.", "Electrons between the atoms, as in an electride, count as an atom's unless the density has a maximum there.", "The values leave out spin–orbit coupling."], "caution": "The crystal's structure or ground state is in some doubt; see the notes after the results.", "structure": {"cell": {"a": 12.488, "b": 4.909, "c": 16.505, "beta": 103.97}, "sites": [["Ba", "4i", -0.0194, 0, 0.3803], ["Ba", "4i", 0.1153, 0, 0.9217], ["Ba", "4i", 0.2158, 0, 0.2335], ["Pd", "4i", 0.3234, 0, 0.6205], ["Sn", "4i", 0.2863, 0, 0.4533], ["Sn", "4i", 0.4064, 0, 0.9243], ["Sn", "4i", 0.4874, 0, 0.7692]], "relaxed_in": "r²SCAN", "starting_structure": "a calculated one from the Alexandria database"}, "values": {"mean_charges_e": {"Ba": 1.2, "Pd": -0.93, "Sn": -0.89}, "charges_of_unlike_sites_e": {"Ba1": 1.23, "Ba2": 1.18, "Ba3": 1.19, "Sn1": -0.38, "Sn2": -1.14, "Sn3": -1.16}, "mean_basin_volumes_Å3": {"Ba": 31.4, "Pd": 28.7, "Sn": 40.8}}, "ground_state": {"method": "r²SCAN", "program": "our DFT code", "energy_above_hull_meV_per_atom": 70, "magnetic_order": "none"}, "notes_on_the_results": {"notes": ["The remaining notes are on the crystal's structure and ground state.", "The crystal's relaxation moved far from the starting structure."]}, "run_times": {"this_property": ["Our DFT code, r²SCAN single point with Bader charges (14 atoms, 200 k-points): 36 s on 16 vCPUs (Intel Xeon)."]}}